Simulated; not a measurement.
{"material": "amorphous Ti₀.₆Hf₀.₄O₁.₄₅N₀.₃₆ on 4H-SiC", "family": "amorphous insulators on GaN and silicon carbide", "design": {"channel": "4H-SiC", "host": "Ti", "guest": "Hf", "share": 0.4, "nitrogen": 0.2}, "what": "one periodic stack of amorphous Ti₀.₆Hf₀.₄O₁.₄₅N₀.₃₆ and 4H-SiC(0001), with two interfaces", "formula": "Hf14Ti21C120H24N14O61Si120", "method": "Quenched from the melt with the learned potential PET-MAD, and partly relaxed in r²SCAN with the channel's inner planes held. The barriers use this stack's line-up, HSE06 edges for the channel, and dielectric-dependent PBE0 edges for the vibrating glass. The channel is two mirrored halves, whose backs are capped with hydrogen and face each other across a gap.", "check_against_measurements": {"summary": "Barriers for holes were compared with 18 photoemission values from three groups, mostly of simple oxides on GaN. A change of insulator within one group's values was 0.63 eV off, against 1.03 eV for predicting no change, but among the metal oxides alone it was hardly better than predicting no change. Barriers for electrons failed the same check (1.6 eV off, no better than no change), and oxynitrides, the interface's own dipole and the other properties are unchecked.", "properties": {"barrier for holes": {"bar": "missed, with an error in a change of 0.63 eV, where 0.5 was allowed and predicting no change gives 1.03", "least_change_taken_as_resolved": "0.65 eV"}}, "failed": {"barrier for electrons": "an error in a change of 1.63 eV, against a bar of 0.50 and 1.60 for predicting no change"}}, "known_limit": "Against 12 measured cases on GaN and SiC, ten of this method's conduction edges were within about 0.8 eV, as often high as low. MgO's was about 3 eV too low, and that of an oxide of Al and Ti 1.5 eV too high. So a change in the barrier for electrons between insulators was no better than predicting none.", "caveats": ["By our own rule, a cell is partly crystallised if its cations' strongest Bragg peak is over half a perfect crystal's. Glassy ones have 0.15 to 0.4 of it, and some lie between.", "The hybrid's gaps of these glasses can miss those of real films by about 2 eV either way. Silica's is 9.9 eV against a measured 8.9 (Afanas'ev and Stesmans, 2000), and MgO's barriers on GaN are 2.3 eV for holes and 0.1 for electrons, against a measured 1.2 and 2.8 (Supardan and colleagues, 2019)."], "quench_ps": 14.1, "partly_crystallised": false, "strongest_bragg_peak_of_the_cations": 0.277, "barriers_ev": {"electrons": -0.831, "holes": 1.283}, "r2scan_gap_at_one_k_point_ev": 1.504, "largest_force_left_ev_angstrom": 0.037, "structure_from_learned_potential": {"lattice_angstrom": [[9.228, 5.328, 0.0], [-9.228, 5.328, 0.0], [0.0, 0.0, 43.18]], "sites_fractional": [["Si", 0.9968, 0.4999, 0.6344], ["Si", 0.166, 0.836, 0.6341], ["Si", 0.0043, 0.0061, 0.6353], ["Si", 0.1673, 0.3347, 0.6339], ["Si", 0.3314, 0.6748, 0.6371], ["Si", 0.3356, 0.1686, 0.6344], ["Si", 0.5015, 0.5028, 0.6347], ["Si", 0.668, 0.8373, 0.6349], ["Si", 0.5029, 0.0027, 0.6343], ["Si", 0.6662, 0.3355, 0.6354], ["Si", 0.8361, 0.6686, 0.6352], ["Si", 0.8366, 0.1699, 0.6343], ["C", 0.1644, 0.6681, 0.6205], ["C", 0.3352, 0.0009, 0.6199], ["C", 0.1695, 0.1695, 0.6196], ["C", 0.3339, 0.5058, 0.622], ["C", 0.4999, 0.8349, 0.6204], ["C", 0.5006, 0.336, 0.6201], ["C", 0.6691, 0.6698, 0.621], ["C", 0.8365, 0.0035, 0.6204], ["C", 0.6695, 0.1693, 0.6202], ["C", 0.8318, 0.5016, 0.6199], ["C", 0.0002, 0.8374, 0.6205], ["C", 0.001, 0.3351, 0.6197], ["Si", 0.1665, 0.667, 0.5767], ["Si", 0.3337, 1.0, 0.5763], ["Si", 0.167, 0.1669, 0.5763], ["Si", 0.3334, 0.5015, 0.5771], ["Si", 0.4995, 0.8333, 0.5767], ["Si", 0.5001, 0.3338, 0.5765], ["Si", 0.6672, 0.6671, 0.5768], ["Si", 0.834, 0.0008, 0.5765], ["Si", 0.6673, 0.1671, 0.5764], ["Si", 0.8328, 0.5003, 0.5765], ["Si", 0.9998, 0.834, 0.5766], ["Si", 0.9998, 0.3333, 0.5762], ["C", 0.1667, 0.5, 0.5619], ["C", 0.3333, 0.8333, 0.5619], ["C", 0.1667, 1.0, 0.5619], ["C", 0.3333, 0.3333, 0.5619], ["C", 0.5, 0.6667, 0.5619], ["C", 0.5, 0.1667, 0.5619], ["C", 0.6667, 0.5, 0.5619], ["C", 0.8333, 0.8333, 0.5619], ["C", 0.6667, 1.0, 0.5619], ["C", 0.8333, 0.3333, 0.5619], ["C", 0.0, 0.6667, 0.5619], ["C", 0.0, 0.1667, 0.5619], ["Si", 0.1667, 0.5, 0.518], ["Si", 0.3333, 0.8333, 0.518], ["Si", 0.1667, 1.0, 0.518], ["Si", 0.3333, 0.3333, 0.518], ["Si", 0.5, 0.6667, 0.518], ["Si", 0.5, 0.1667, 0.518], ["Si", 0.6667, 0.5, 0.518], ["Si", 0.8333, 0.8333, 0.518], ["Si", 0.6667, 1.0, 0.518], ["Si", 0.8333, 0.3333, 0.518], ["Si", 0.0, 0.6667, 0.518], ["Si", 0.0, 0.1667, 0.518], ["C", 0.1667, 0.6667, 0.5034], ["C", 0.3333, 0.0, 0.5034], ["C", 0.1667, 0.1667, 0.5034], ["C", 0.3333, 0.5, 0.5034], ["C", 0.5, 0.8333, 0.5034], ["C", 0.5, 0.3333, 0.5034], ["C", 0.6667, 0.6667, 0.5034], ["C", 0.8333, 0.0, 0.5034], ["C", 0.6667, 0.1667, 0.5034], ["C", 0.8333, 0.5, 0.5034], ["C", 0.0, 0.8333, 0.5034], ["C", 0.0, 0.3333, 0.5034], ["Si", 0.1667, 0.6667, 0.4597], ["Si", 0.3333, 0.0, 0.4597], ["Si", 0.1667, 0.1667, 0.4597], ["Si", 0.3333, 0.5, 0.4597], ["Si", 0.5, 0.8333, 0.4597], ["Si", 0.5, 0.3333, 0.4597], ["Si", 0.6667, 0.6667, 0.4597], ["Si", 0.8333, 0.0, 0.4597], ["Si", 0.6667, 0.1667, 0.4597], ["Si", 0.8333, 0.5, 0.4597], ["Si", 0.0, 0.8333, 0.4597], ["Si", 0.0, 0.3333, 0.4597], ["C", 1.0, 0.5, 0.4453], ["C", 0.1667, 0.8333, 0.4453], ["C", 0.0, 0.0, 0.4453], ["C", 0.1667, 0.3333, 0.4453], ["C", 0.3333, 0.6667, 0.4453], ["C", 0.3333, 0.1667, 0.4453], ["C", 0.5, 0.5, 0.4453], ["C", 0.6667, 0.8333, 0.4453], ["C", 0.5, 1.0, 0.4453], ["C", 0.6667, 0.3333, 0.4453], ["C", 0.8333, 0.6667, 0.4453], ["C", 0.8333, 0.1667, 0.4453], ["Si", 1.0, 0.5, 0.4014], ["Si", 0.1667, 0.8333, 0.4014], ["Si", 0.0, 0.0, 0.4014], ["Si", 0.1667, 0.3333, 0.4014], ["Si", 0.3333, 0.6667, 0.4014], ["Si", 0.3333, 0.1667, 0.4014], ["Si", 0.5, 0.5, 0.4014], ["Si", 0.6667, 0.8333, 0.4014], ["Si", 0.5, 1.0, 0.4014], ["Si", 0.6667, 0.3333, 0.4014], ["Si", 0.8333, 0.6667, 0.4014], ["Si", 0.8333, 0.1667, 0.4014], ["C", 0.1667, 0.6667, 0.3868], ["C", 0.3333, 0.0, 0.3868], ["C", 0.1667, 0.1667, 0.3868], ["C", 0.3333, 0.5, 0.3868], ["C", 0.5, 0.8333, 0.3868], ["C", 0.5, 0.3333, 0.3868], ["C", 0.6667, 0.6667, 0.3868], ["C", 0.8333, 0.0, 0.3868], ["C", 0.6667, 0.1667, 0.3868], ["C", 0.8333, 0.5, 0.3868], ["C", 0.0, 0.8333, 0.3868], ["C", 0.0, 0.3333, 0.3868], ["H", 0.1667, 0.6667, 0.362], ["H", 0.3333, 0.0, 0.362], ["H", 0.1667, 0.1667, 0.362], ["H", 0.3333, 0.5, 0.362], ["H", 0.5, 0.8333, 0.362], ["H", 0.5, 0.3333, 0.362], ["H", 0.6667, 0.6667, 0.362], ["H", 0.8333, 0.0, 0.362], ["H", 0.6667, 0.1667, 0.362], ["H", 0.8333, 0.5, 0.362], ["H", 0.0, 0.8333, 0.362], ["H", 0.0, 0.3333, 0.362], ["Si", 0.9999, 0.5016, 0.0], ["Si", 0.1584, 0.8313, 0.0002], ["Si", 0.9955, 0.0033, 0.0026], ["Si", 0.1714, 0.3319, 0.9982], ["Si", 0.332, 0.6693, 0.0002], ["Si", 0.3323, 0.1646, 0.9997], ["Si", 0.4995, 0.5039, 0.9986], ["Si", 0.6636, 0.8369, 0.9981], ["Si", 0.4969, 0.0011, 0.9994], ["Si", 0.6695, 0.3369, 1.0], ["Si", 0.83, 0.6692, 0.0032], ["Si", 0.8309, 0.1693, 0.9982], ["C", 0.1637, 0.6677, 0.0146], ["C", 0.3289, 0.9974, 0.0141], ["C", 0.1677, 0.1672, 0.015], ["C", 0.3321, 0.5008, 0.014], ["C", 0.4985, 0.8362, 0.0144], ["C", 0.5, 0.3346, 0.0133], ["C", 0.6634, 0.6701, 0.015], ["C", 0.8283, 0.0034, 0.0145], ["C", 0.6655, 0.1686, 0.0138], ["C", 0.834, 0.5017, 0.0153], ["C", 0.9975, 0.8358, 0.016], ["C", 0.0013, 0.3335, 0.0125], ["Si", 0.1662, 0.6669, 0.0583], ["Si", 0.3325, 0.9993, 0.0581], ["Si", 0.1674, 0.1673, 0.0584], ["Si", 0.3331, 0.4999, 0.0578], ["Si", 0.5002, 0.8339, 0.058], ["Si", 0.5, 0.3337, 0.0577], ["Si", 0.6654, 0.6674, 0.0583], ["Si", 0.8316, 0.0006, 0.0581], ["Si", 0.6666, 0.1667, 0.0579], ["Si", 0.8334, 0.4998, 0.0587], ["Si", 0.0, 0.8339, 0.0591], ["Si", 0.0005, 0.3331, 0.0575], ["C", 0.1667, 0.5, 0.0728], ["C", 0.3333, 0.8333, 0.0728], ["C", 0.1667, 1.0, 0.0728], ["C", 0.3333, 0.3333, 0.0728], ["C", 0.5, 0.6667, 0.0728], ["C", 0.5, 0.1667, 0.0728], ["C", 0.6667, 0.5, 0.0728], ["C", 0.8333, 0.8333, 0.0728], ["C", 0.6667, 1.0, 0.0728], ["C", 0.8333, 0.3333, 0.0728], ["C", 0.0, 0.6667, 0.0728], ["C", 0.0, 0.1667, 0.0728], ["Si", 0.1667, 0.5, 0.1166], ["Si", 0.3333, 0.8333, 0.1166], ["Si", 0.1667, 1.0, 0.1166], ["Si", 0.3333, 0.3333, 0.1166], ["Si", 0.5, 0.6667, 0.1166], ["Si", 0.5, 0.1667, 0.1166], ["Si", 0.6667, 0.5, 0.1166], ["Si", 0.8333, 0.8333, 0.1166], ["Si", 0.6667, 1.0, 0.1166], ["Si", 0.8333, 0.3333, 0.1166], ["Si", 0.0, 0.6667, 0.1166], ["Si", 0.0, 0.1667, 0.1166], ["C", 0.1667, 0.6667, 0.1312], ["C", 0.3333, 0.0, 0.1312], ["C", 0.1667, 0.1667, 0.1312], ["C", 0.3333, 0.5, 0.1312], ["C", 0.5, 0.8333, 0.1312], ["C", 0.5, 0.3333, 0.1312], ["C", 0.6667, 0.6667, 0.1312], ["C", 0.8333, 0.0, 0.1312], ["C", 0.6667, 0.1667, 0.1312], ["C", 0.8333, 0.5, 0.1312], ["C", 0.0, 0.8333, 0.1312], ["C", 0.0, 0.3333, 0.1312], ["Si", 0.1667, 0.6667, 0.1749], ["Si", 0.3333, 0.0, 0.1749], ["Si", 0.1667, 0.1667, 0.1749], ["Si", 0.3333, 0.5, 0.1749], ["Si", 0.5, 0.8333, 0.1749], ["Si", 0.5, 0.3333, 0.1749], ["Si", 0.6667, 0.6667, 0.1749], ["Si", 0.8333, 0.0, 0.1749], ["Si", 0.6667, 0.1667, 0.1749], ["Si", 0.8333, 0.5, 0.1749], ["Si", 0.0, 0.8333, 0.1749], ["Si", 0.0, 0.3333, 0.1749], ["C", 1.0, 0.5, 0.1894], ["C", 0.1667, 0.8333, 0.1894], ["C", 0.0, 0.0, 0.1894], ["C", 0.1667, 0.3333, 0.1894], ["C", 0.3333, 0.6667, 0.1894], ["C", 0.3333, 0.1667, 0.1894], ["C", 0.5, 0.5, 0.1894], ["C", 0.6667, 0.8333, 0.1894], ["C", 0.5, 1.0, 0.1894], ["C", 0.6667, 0.3333, 0.1894], ["C", 0.8333, 0.6667, 0.1894], ["C", 0.8333, 0.1667, 0.1894], ["Si", 1.0, 0.5, 0.2332], ["Si", 0.1667, 0.8333, 0.2332], ["Si", 0.0, 0.0, 0.2332], ["Si", 0.1667, 0.3333, 0.2332], ["Si", 0.3333, 0.6667, 0.2332], ["Si", 0.3333, 0.1667, 0.2332], ["Si", 0.5, 0.5, 0.2332], ["Si", 0.6667, 0.8333, 0.2332], ["Si", 0.5, 1.0, 0.2332], ["Si", 0.6667, 0.3333, 0.2332], ["Si", 0.8333, 0.6667, 0.2332], ["Si", 0.8333, 0.1667, 0.2332], ["C", 0.1667, 0.6667, 0.2478], ["C", 0.3333, 0.0, 0.2478], ["C", 0.1667, 0.1667, 0.2478], ["C", 0.3333, 0.5, 0.2478], ["C", 0.5, 0.8333, 0.2478], ["C", 0.5, 0.3333, 0.2478], ["C", 0.6667, 0.6667, 0.2478], ["C", 0.8333, 0.0, 0.2478], ["C", 0.6667, 0.1667, 0.2478], ["C", 0.8333, 0.5, 0.2478], ["C", 0.0, 0.8333, 0.2478], ["C", 0.0, 0.3333, 0.2478], ["H", 0.1667, 0.6667, 0.2726], ["H", 0.3333, 0.0, 0.2726], ["H", 0.1667, 0.1667, 0.2726], ["H", 0.3333, 0.5, 0.2726], ["H", 0.5, 0.8333, 0.2726], ["H", 0.5, 0.3333, 0.2726], ["H", 0.6667, 0.6667, 0.2726], ["H", 0.8333, 0.0, 0.2726], ["H", 0.6667, 0.1667, 0.2726], ["H", 0.8333, 0.5, 0.2726], ["H", 0.0, 0.8333, 0.2726], ["H", 0.0, 0.3333, 0.2726], ["Ti", 0.2559, 0.7789, 0.7067], ["Ti", 0.1206, 0.4213, 0.8856], ["O", 0.8619, 0.0302, 0.7226], ["O", 0.4291, 0.2701, 0.9084], ["N", 0.6547, 0.8435, 0.9584], ["N", 0.4828, 0.3188, 0.7322], ["O", 0.6088, 0.0971, 0.9045], ["O", 0.3216, 0.7001, 0.6744], ["O", 0.982, 0.0012, 0.9653], ["O", 0.8009, 0.4735, 0.7322], ["N", 0.6426, 0.97, 0.7887], ["Hf", 0.4188, 0.0664, 0.9246], ["O", 0.2431, 0.1838, 0.7903], ["Ti", 0.7875, 0.8549, 0.7431], ["N", 0.9528, 0.8232, 0.8583], ["N", 0.6954, 0.5625, 0.8504], ["Hf", 0.3622, 0.14, 0.8226], ["O", 0.0209, 0.5283, 0.9039], ["O", 0.8798, 0.9561, 0.9044], ["O", 0.0701, 0.6661, 0.7208], ["N", 0.5093, 0.5151, 0.9592], ["O", 0.571, 0.6788, 0.7828], ["Ti", 0.6407, 0.3366, 0.7625], ["O", 0.2794, 0.5789, 0.9034], ["O", 0.8642, 0.4183, 0.8487], ["O", 0.5589, 0.2533, 0.8517], ["N", 0.8744, 0.8874, 0.784], ["Hf", 0.7273, 0.6635, 0.8074], ["O", 0.0214, 0.0245, 0.6737], ["O", 0.7124, 0.825, 0.8368], ["Hf", 0.9514, 0.3886, 0.8103], ["O", 0.4939, 0.0149, 0.9617], ["O", 0.7111, 0.6617, 0.727], ["O", 0.5965, 0.8219, 0.8994], ["O", 0.2417, 0.0302, 0.8579], ["O", 0.845, 0.1708, 0.6741], ["O", 0.4416, 0.9919, 0.8314], ["N", 0.3289, 0.6743, 0.9612], ["O", 0.0005, 0.5044, 0.9613], ["Ti", 0.8953, 0.6607, 0.7133], ["Hf", 0.9173, 0.613, 0.8698], ["O", 0.8493, 0.6685, 0.6734], ["N", 0.7368, 0.3939, 0.9029], ["Ti", 0.5284, 0.5034, 0.7134], ["O", 0.1593, 0.8415, 0.6723], ["Hf", 0.8329, 0.0169, 0.8156], ["O", 0.245, 0.4097, 0.7791], ["O", 0.6707, 0.8543, 0.672], ["O", 0.3457, 0.7359, 0.8032], ["O", 0.4963, 0.1683, 0.785], ["Hf", 0.8352, 0.3451, 0.7028], ["Ti", 0.8601, 0.3623, 0.9309], ["O", 0.8922, 0.2585, 0.9001], ["Ti", 0.0341, 0.1911, 0.7006], ["Ti", 0.2532, 0.2346, 0.9293], ["O", 0.1737, 0.2924, 0.8976], ["Hf", 0.978, 0.8588, 0.9362], ["N", 0.8477, 0.6814, 0.9091], ["O", 0.3659, 0.3334, 0.8404], ["N", 0.658, 0.1694, 0.7248], ["O", 0.1644, 0.1604, 0.7256], ["Ti", 0.3067, 0.2927, 0.7514], ["O", 0.1875, 0.3125, 0.9608], ["O", 0.9783, 0.4825, 0.6714], ["Hf", 0.6777, 0.5138, 0.9345], ["O", 0.7564, 0.1414, 0.839], ["Ti", 0.0689, 0.0051, 0.8708], ["O", 0.0306, 0.3458, 0.7242], ["Ti", 0.171, 0.2856, 0.8156], ["O", 0.5574, 0.5557, 0.8994], ["N", 0.3368, 0.1518, 0.6737], ["O", 0.3331, 0.1541, 0.9614], ["O", 0.5161, 0.0106, 0.6728], ["O", 0.1258, 0.4079, 0.8424], ["Hf", 0.7335, 0.7553, 0.8793], ["O", 0.317, 0.6938, 0.7414], ["O", 0.3545, 0.4672, 0.7286], ["O", 0.1308, 0.8162, 0.9614], ["O", 0.1996, 0.916, 0.7991], ["O", 0.1544, 0.0358, 0.9152], ["Ti", 0.4899, 0.7825, 0.7733], ["O", 0.6939, 0.3551, 0.9615], ["Ti", 0.719, 0.254, 0.8736], ["Ti", 0.196, 0.0133, 0.6979], ["O", 0.6302, 0.4664, 0.7855], ["O", 0.9852, 0.2263, 0.7965], ["O", 0.9774, 0.8471, 0.7333], ["O", 0.8239, 0.1789, 0.9592], ["O", 0.151, 0.3169, 0.6716], ["Ti", 0.2634, 0.8166, 0.8251], ["O", 0.7645, 0.2946, 0.7879], ["O", 0.5074, 0.505, 0.6726], ["O", 0.0375, 0.1121, 0.8396], ["O", 0.8309, 0.6729, 0.9653], ["N", 0.3201, 0.97, 0.7197], ["Ti", 0.5248, 0.4029, 0.8677], ["O", 0.1188, 0.6857, 0.8489], ["N", 0.6611, 0.32, 0.6747], ["O", 0.9163, 0.6695, 0.7921], ["Hf", 0.48, 0.6635, 0.933], ["Ti", 0.0255, 0.8434, 0.7771], ["Ti", 0.1798, 0.5012, 0.7498], ["O", 0.0723, 0.5244, 0.7779], ["Hf", 0.1881, 0.6814, 0.9319], ["O", 0.2938, 0.8692, 0.9105], ["Ti", 0.6133, 0.1041, 0.8068], ["Hf", 0.6664, 0.9972, 0.7023], ["O", 0.6013, 0.8395, 0.7337], ["Ti", 0.5086, 0.1731, 0.7], ["Hf", 0.7312, 0.0018, 0.9252]]}, "structure_after_r2scan": {"lattice_angstrom": [[9.228, 5.328, 0.0], [-9.228, 5.328, 0.0], [0.0, 0.0, 43.18]], "sites_fractional": [["Si", 0.997, 0.4976, 0.6342], ["Si", 0.166, 0.8328, 0.6339], ["Si", 0.004, 0.0032, 0.6348], ["Si", 0.1674, 0.3321, 0.6339], ["Si", 0.3318, 0.672, 0.6368], ["Si", 0.3356, 0.1656, 0.6346], ["Si", 0.5015, 0.5001, 0.6347], ["Si", 0.6678, 0.8343, 0.6345], ["Si", 0.5029, 0.9998, 0.6341], ["Si", 0.6664, 0.3327, 0.6352], ["Si", 0.8359, 0.666, 0.6349], ["Si", 0.8366, 0.167, 0.6341], ["C", 0.1645, 0.6656, 0.6205], ["C", 0.3351, 0.9983, 0.6199], ["C", 0.1696, 0.1673, 0.6197], ["C", 0.3341, 0.5032, 0.6221], ["C", 0.5001, 0.8325, 0.6202], ["C", 0.5005, 0.3337, 0.6202], ["C", 0.6688, 0.6672, 0.621], ["C", 0.8363, 0.001, 0.6203], ["C", 0.6695, 0.1669, 0.6202], ["C", 0.8322, 0.4995, 0.6199], ["C", 0.0003, 0.8348, 0.6205], ["C", 0.0012, 0.333, 0.6198], ["Si", 0.1664, 0.6665, 0.5766], ["Si", 0.3337, 0.9995, 0.5764], ["Si", 0.1672, 0.1666, 0.5763], ["Si", 0.3334, 0.5009, 0.5771], ["Si", 0.4995, 0.8329, 0.5766], ["Si", 0.5001, 0.3333, 0.5766], ["Si", 0.6671, 0.6666, 0.5767], ["Si", 0.8341, 0.0004, 0.5765], ["Si", 0.6674, 0.1667, 0.5764], ["Si", 0.8327, 0.4998, 0.5764], ["Si", 0.9998, 0.8336, 0.5765], ["Si", 0.9999, 0.333, 0.5762], ["C", 0.1667, 0.5, 0.5619], ["C", 0.3333, 0.8333, 0.5619], ["C", 0.1667, 1.0, 0.5619], ["C", 0.3333, 0.3333, 0.5619], ["C", 0.5, 0.6667, 0.5619], ["C", 0.5, 0.1667, 0.5619], ["C", 0.6667, 0.5, 0.5619], ["C", 0.8333, 0.8333, 0.5619], ["C", 0.6667, 1.0, 0.5619], ["C", 0.8333, 0.3333, 0.5619], ["C", 0.0, 0.6667, 0.5619], ["C", 0.0, 0.1667, 0.5619], ["Si", 0.1667, 0.5, 0.518], ["Si", 0.3333, 0.8333, 0.518], ["Si", 0.1667, 1.0, 0.518], ["Si", 0.3333, 0.3333, 0.518], ["Si", 0.5, 0.6667, 0.518], ["Si", 0.5, 0.1667, 0.518], ["Si", 0.6667, 0.5, 0.518], ["Si", 0.8333, 0.8333, 0.518], ["Si", 0.6667, 1.0, 0.518], ["Si", 0.8333, 0.3333, 0.518], ["Si", 0.0, 0.6667, 0.518], ["Si", 0.0, 0.1667, 0.518], ["C", 0.1667, 0.6667, 0.5034], ["C", 0.3333, 0.0, 0.5034], ["C", 0.1667, 0.1667, 0.5034], ["C", 0.3333, 0.5, 0.5034], ["C", 0.5, 0.8333, 0.5034], ["C", 0.5, 0.3333, 0.5034], ["C", 0.6667, 0.6667, 0.5034], ["C", 0.8333, 0.0, 0.5034], ["C", 0.6667, 0.1667, 0.5034], ["C", 0.8333, 0.5, 0.5034], ["C", 0.0, 0.8333, 0.5034], ["C", 0.0, 0.3333, 0.5034], ["Si", 0.1667, 0.6667, 0.4597], ["Si", 0.3333, 0.0, 0.4597], ["Si", 0.1667, 0.1667, 0.4597], ["Si", 0.3333, 0.5, 0.4597], ["Si", 0.5, 0.8333, 0.4597], ["Si", 0.5, 0.3333, 0.4597], ["Si", 0.6667, 0.6667, 0.4597], ["Si", 0.8333, 0.0, 0.4597], ["Si", 0.6667, 0.1667, 0.4597], ["Si", 0.8333, 0.5, 0.4597], ["Si", 0.0, 0.8333, 0.4597], ["Si", 0.0, 0.3333, 0.4597], ["C", 1.0, 0.5, 0.4453], ["C", 0.1667, 0.8333, 0.4453], ["C", 0.0, 0.0, 0.4453], ["C", 0.1667, 0.3333, 0.4453], ["C", 0.3333, 0.6667, 0.4453], ["C", 0.3333, 0.1667, 0.4453], ["C", 0.5, 0.5, 0.4453], ["C", 0.6667, 0.8333, 0.4453], ["C", 0.5, 1.0, 0.4453], ["C", 0.6667, 0.3333, 0.4453], ["C", 0.8333, 0.6667, 0.4453], ["C", 0.8333, 0.1667, 0.4453], ["Si", 1.0, 0.5, 0.4014], ["Si", 0.1667, 0.8333, 0.4014], ["Si", 0.0, 0.0, 0.4014], ["Si", 0.1667, 0.3333, 0.4014], ["Si", 0.3333, 0.6667, 0.4014], ["Si", 0.3333, 0.1667, 0.4014], ["Si", 0.5, 0.5, 0.4014], ["Si", 0.6667, 0.8333, 0.4014], ["Si", 0.5, 1.0, 0.4014], ["Si", 0.6667, 0.3333, 0.4014], ["Si", 0.8333, 0.6667, 0.4014], ["Si", 0.8333, 0.1667, 0.4014], ["C", 0.1667, 0.6667, 0.3868], ["C", 0.3333, 0.0, 0.3868], ["C", 0.1667, 0.1667, 0.3868], ["C", 0.3333, 0.5, 0.3868], ["C", 0.5, 0.8333, 0.3868], ["C", 0.5, 0.3333, 0.3868], ["C", 0.6667, 0.6667, 0.3868], ["C", 0.8333, 0.0, 0.3868], ["C", 0.6667, 0.1667, 0.3868], ["C", 0.8333, 0.5, 0.3868], ["C", 0.0, 0.8333, 0.3868], ["C", 0.0, 0.3333, 0.3868], ["H", 0.1667, 0.6667, 0.362], ["H", 0.3333, 0.0, 0.362], ["H", 0.1667, 0.1667, 0.362], ["H", 0.3333, 0.5, 0.362], ["H", 0.5, 0.8333, 0.362], ["H", 0.5, 0.3333, 0.362], ["H", 0.6667, 0.6667, 0.362], ["H", 0.8333, 0.0, 0.362], ["H", 0.6667, 0.1667, 0.362], ["H", 0.8333, 0.5, 0.362], ["H", 0.0, 0.8333, 0.362], ["H", 0.0, 0.3333, 0.362], ["Si", 0.9996, 0.4994, 0.0002], ["Si", 0.16, 0.8294, 0.0007], ["Si", 0.996, 0.001, 0.0022], ["Si", 0.1712, 0.3297, 0.9985], ["Si", 0.333, 0.6662, 0.9999], ["Si", 0.3323, 0.163, 1.0], ["Si", 0.5011, 0.5015, 0.9986], ["Si", 0.6644, 0.8354, 0.998], ["Si", 0.4959, 0.9992, 0.9992], ["Si", 0.6697, 0.3341, 0.0003], ["Si", 0.8304, 0.6674, 0.003], ["Si", 0.8304, 0.1664, 0.9988], ["C", 0.1649, 0.6655, 0.0144], ["C", 0.3291, 0.9962, 0.0143], ["C", 0.1672, 0.165, 0.0149], ["C", 0.333, 0.4985, 0.0139], ["C", 0.4986, 0.8344, 0.0141], ["C", 0.5003, 0.3324, 0.0133], ["C", 0.6643, 0.6685, 0.0148], ["C", 0.8296, 0.0015, 0.0144], ["C", 0.665, 0.1658, 0.0139], ["C", 0.8342, 0.5003, 0.0152], ["C", 0.9981, 0.8341, 0.0157], ["C", 0.0013, 0.3318, 0.0125], ["Si", 0.1664, 0.6664, 0.0583], ["Si", 0.3324, 0.999, 0.0582], ["Si", 0.1671, 0.1667, 0.0584], ["Si", 0.3334, 0.4995, 0.0578], ["Si", 0.5001, 0.8336, 0.0578], ["Si", 0.5001, 0.3333, 0.0577], ["Si", 0.6655, 0.6672, 0.0582], ["Si", 0.8318, 0.0001, 0.0581], ["Si", 0.6662, 0.1661, 0.058], ["Si", 0.8335, 0.4997, 0.0587], ["Si", 1.0, 0.8336, 0.059], ["Si", 0.0005, 0.3328, 0.0575], ["C", 0.1667, 0.5, 0.0728], ["C", 0.3333, 0.8333, 0.0728], ["C", 0.1667, 1.0, 0.0728], ["C", 0.3333, 0.3333, 0.0728], ["C", 0.5, 0.6667, 0.0728], ["C", 0.5, 0.1667, 0.0728], ["C", 0.6667, 0.5, 0.0728], ["C", 0.8333, 0.8333, 0.0728], ["C", 0.6667, 1.0, 0.0728], ["C", 0.8333, 0.3333, 0.0728], ["C", 0.0, 0.6667, 0.0728], ["C", 0.0, 0.1667, 0.0728], ["Si", 0.1667, 0.5, 0.1166], ["Si", 0.3333, 0.8333, 0.1166], ["Si", 0.1667, 1.0, 0.1166], ["Si", 0.3333, 0.3333, 0.1166], ["Si", 0.5, 0.6667, 0.1166], ["Si", 0.5, 0.1667, 0.1166], ["Si", 0.6667, 0.5, 0.1166], ["Si", 0.8333, 0.8333, 0.1166], ["Si", 0.6667, 1.0, 0.1166], ["Si", 0.8333, 0.3333, 0.1166], ["Si", 0.0, 0.6667, 0.1166], ["Si", 0.0, 0.1667, 0.1166], ["C", 0.1667, 0.6667, 0.1312], ["C", 0.3333, 0.0, 0.1312], ["C", 0.1667, 0.1667, 0.1312], ["C", 0.3333, 0.5, 0.1312], ["C", 0.5, 0.8333, 0.1312], ["C", 0.5, 0.3333, 0.1312], ["C", 0.6667, 0.6667, 0.1312], ["C", 0.8333, 0.0, 0.1312], ["C", 0.6667, 0.1667, 0.1312], ["C", 0.8333, 0.5, 0.1312], ["C", 0.0, 0.8333, 0.1312], ["C", 0.0, 0.3333, 0.1312], ["Si", 0.1667, 0.6667, 0.1749], ["Si", 0.3333, 0.0, 0.1749], ["Si", 0.1667, 0.1667, 0.1749], ["Si", 0.3333, 0.5, 0.1749], ["Si", 0.5, 0.8333, 0.1749], ["Si", 0.5, 0.3333, 0.1749], ["Si", 0.6667, 0.6667, 0.1749], ["Si", 0.8333, 0.0, 0.1749], ["Si", 0.6667, 0.1667, 0.1749], ["Si", 0.8333, 0.5, 0.1749], ["Si", 0.0, 0.8333, 0.1749], ["Si", 0.0, 0.3333, 0.1749], ["C", 1.0, 0.5, 0.1894], ["C", 0.1667, 0.8333, 0.1894], ["C", 0.0, 0.0, 0.1894], ["C", 0.1667, 0.3333, 0.1894], ["C", 0.3333, 0.6667, 0.1894], ["C", 0.3333, 0.1667, 0.1894], ["C", 0.5, 0.5, 0.1894], ["C", 0.6667, 0.8333, 0.1894], ["C", 0.5, 1.0, 0.1894], ["C", 0.6667, 0.3333, 0.1894], ["C", 0.8333, 0.6667, 0.1894], ["C", 0.8333, 0.1667, 0.1894], ["Si", 1.0, 0.5, 0.2332], ["Si", 0.1667, 0.8333, 0.2332], ["Si", 0.0, 0.0, 0.2332], ["Si", 0.1667, 0.3333, 0.2332], ["Si", 0.3333, 0.6667, 0.2332], ["Si", 0.3333, 0.1667, 0.2332], ["Si", 0.5, 0.5, 0.2332], ["Si", 0.6667, 0.8333, 0.2332], ["Si", 0.5, 1.0, 0.2332], ["Si", 0.6667, 0.3333, 0.2332], ["Si", 0.8333, 0.6667, 0.2332], ["Si", 0.8333, 0.1667, 0.2332], ["C", 0.1667, 0.6667, 0.2478], ["C", 0.3333, 0.0, 0.2478], ["C", 0.1667, 0.1667, 0.2478], ["C", 0.3333, 0.5, 0.2478], ["C", 0.5, 0.8333, 0.2478], ["C", 0.5, 0.3333, 0.2478], ["C", 0.6667, 0.6667, 0.2478], ["C", 0.8333, 0.0, 0.2478], ["C", 0.6667, 0.1667, 0.2478], ["C", 0.8333, 0.5, 0.2478], ["C", 0.0, 0.8333, 0.2478], ["C", 0.0, 0.3333, 0.2478], ["H", 0.1667, 0.6667, 0.2726], ["H", 0.3333, 0.0, 0.2726], ["H", 0.1667, 0.1667, 0.2726], ["H", 0.3333, 0.5, 0.2726], ["H", 0.5, 0.8333, 0.2726], ["H", 0.5, 0.3333, 0.2726], ["H", 0.6667, 0.6667, 0.2726], ["H", 0.8333, 0.0, 0.2726], ["H", 0.6667, 0.1667, 0.2726], ["H", 0.8333, 0.5, 0.2726], ["H", 0.0, 0.8333, 0.2726], ["H", 0.0, 0.3333, 0.2726], ["Ti", 0.2544, 0.7695, 0.7066], ["Ti", 0.1598, 0.447, 0.8827], ["O", 0.8606, 0.0205, 0.7226], ["O", 0.4337, 0.2656, 0.9084], ["N", 0.6572, 0.8416, 0.958], ["N", 0.4853, 0.3084, 0.7319], ["O", 0.5903, 0.0763, 0.9029], ["O", 0.3231, 0.6953, 0.6742], ["O", 0.9836, 0.9959, 0.9646], ["O", 0.7999, 0.4662, 0.7318], ["N", 0.6523, 0.9564, 0.7879], ["Hf", 0.4076, 0.0535, 0.9242], ["O", 0.2533, 0.1742, 0.7902], ["Ti", 0.787, 0.8477, 0.7439], ["N", 0.9578, 0.8071, 0.8562], ["N", 0.7036, 0.5486, 0.8504], ["Hf", 0.3713, 0.1298, 0.823], ["O", 0.0339, 0.4991, 0.9042], ["O", 0.8883, 0.9436, 0.9034], ["O", 0.069, 0.6589, 0.7211], ["N", 0.514, 0.5105, 0.9589], ["O", 0.5812, 0.6708, 0.7815], ["Ti", 0.6437, 0.3217, 0.7624], ["O", 0.3076, 0.6011, 0.9004], ["O", 0.8703, 0.4013, 0.8493], ["O", 0.5618, 0.2421, 0.8522], ["N", 0.8819, 0.8777, 0.7841], ["Hf", 0.7342, 0.6489, 0.8072], ["O", 0.0207, 0.0194, 0.6733], ["O", 0.7153, 0.8081, 0.8366], ["Hf", 0.9542, 0.3714, 0.8105], ["O", 0.4867, 0.0091, 0.9615], ["O", 0.7123, 0.6562, 0.7271], ["O", 0.6082, 0.8176, 0.8985], ["O", 0.2479, 0.0156, 0.8575], ["O", 0.8452, 0.1655, 0.6741], ["O", 0.447, 0.9791, 0.8307], ["N", 0.3306, 0.6643, 0.9605], ["O", 0.0004, 0.5004, 0.9612], ["Ti", 0.895, 0.6539, 0.7129], ["Hf", 0.9211, 0.597, 0.8696], ["O", 0.8478, 0.6638, 0.6732], ["N", 0.7475, 0.3827, 0.9035], ["Ti", 0.5321, 0.4937, 0.7133], ["O", 0.1589, 0.836, 0.6723], ["Hf", 0.8388, 0.0012, 0.8163], ["O", 0.2455, 0.3943, 0.7783], ["O", 0.6708, 0.8487, 0.6717], ["O", 0.3489, 0.7227, 0.8026], ["O", 0.5015, 0.1537, 0.7849], ["Hf", 0.84, 0.3408, 0.7027], ["Ti", 0.8636, 0.3457, 0.9318], ["O", 0.8631, 0.2171, 0.9018], ["Ti", 0.0345, 0.1817, 0.6999], ["Ti", 0.2578, 0.2352, 0.93], ["O", 0.1874, 0.3071, 0.8984], ["Hf", 0.9846, 0.853, 0.9366], ["N", 0.8605, 0.6714, 0.9089], ["O", 0.3722, 0.3229, 0.8407], ["N", 0.6596, 0.1642, 0.7244], ["O", 0.165, 0.1532, 0.7253], ["Ti", 0.3096, 0.2812, 0.7512], ["O", 0.1868, 0.3091, 0.9608], ["O", 0.9786, 0.48, 0.6714], ["Hf", 0.6838, 0.5058, 0.9347], ["O", 0.7606, 0.1275, 0.8382], ["Ti", 0.0732, 0.9872, 0.87], ["O", 0.0304, 0.337, 0.7239], ["Ti", 0.1745, 0.2723, 0.815], ["O", 0.5675, 0.5506, 0.8995], ["N", 0.3381, 0.147, 0.674], ["O", 0.3311, 0.1522, 0.9616], ["O", 0.5171, 0.0062, 0.6726], ["O", 0.1425, 0.4033, 0.8394], ["Hf", 0.7402, 0.7435, 0.879], ["O", 0.3149, 0.6807, 0.7411], ["O", 0.361, 0.4588, 0.7291], ["O", 0.1347, 0.8113, 0.9618], ["O", 0.2025, 0.8994, 0.7991], ["O", 0.1634, 0.0351, 0.9148], ["Ti", 0.4946, 0.7703, 0.7729], ["O", 0.696, 0.35, 0.9619], ["Ti", 0.7192, 0.235, 0.875], ["Ti", 0.1962, 0.0051, 0.6976], ["O", 0.6345, 0.4521, 0.7858], ["O", 0.9889, 0.2094, 0.7966], ["O", 0.9778, 0.8394, 0.7329], ["O", 0.8228, 0.1727, 0.9598], ["O", 0.1517, 0.3124, 0.6718], ["Ti", 0.2682, 0.8032, 0.8252], ["O", 0.7694, 0.2795, 0.7871], ["O", 0.5082, 0.4997, 0.6727], ["O", 0.0432, 0.0986, 0.8401], ["O", 0.8317, 0.6711, 0.965], ["N", 0.315, 0.9587, 0.7203], ["Ti", 0.5288, 0.3906, 0.8678], ["O", 0.1265, 0.6673, 0.8498], ["N", 0.6625, 0.3164, 0.6748], ["O", 0.9203, 0.6565, 0.7906], ["Hf", 0.4893, 0.6625, 0.9334], ["Ti", 0.03, 0.832, 0.7763], ["Ti", 0.1809, 0.4893, 0.7495], ["O", 0.0732, 0.5091, 0.7782], ["Hf", 0.1857, 0.6698, 0.9329], ["O", 0.2801, 0.855, 0.9106], ["Ti", 0.6196, 0.0887, 0.8062], ["Hf", 0.6654, 0.9881, 0.7018], ["O", 0.5982, 0.8299, 0.7333], ["Ti", 0.5122, 0.1701, 0.6994], ["Hf", 0.7369, 0.9967, 0.9233]]}, "definitions": "The barrier for holes is the channel's valence edge less the insulator's, and that for electrons is the insulator's conduction edge less the channel's. By our own rule, the glass's valence edge passes over one filled level for every 20 anions, which in oxides usually puts it 0.2 to 0.7 eV under the highest, and with nitrogen can put it further. Its conduction edge passes over up to as many empty levels that are spread over fewer than ten atoms.", "run_times": ["r²SCAN and HSE06 on the channel's crystal (8 atoms): 8 s on 16 vCPUs (Intel Xeon).", "melt, quench and vibrations of the glass with PET-MAD, 6 runs (104 atoms): 2,111 to 2,262 s each on 4 vCPUs (AMD EPYC).", "r²SCAN relaxation of the glass in the DFT code, 6 runs (104 atoms): 177 to 877 s each on 16 vCPUs (AMD EPYC, Intel Xeon).", "levels of the glass in the DFT code, once with HSE06 and twice with dielectric-dependent PBE0, 6 runs (104 atoms): 385 to 1,168 s each on 16 vCPUs (AMD EPYC, Intel Xeon).", "melt and quench of the insulator on the channel with PET-MAD, 10 runs (278 atoms): 1,359 to 2,768 s each on 16 vCPUs (AMD EPYC).", "r²SCAN relaxation of the stack in the DFT code, 10 runs (374 atoms): 246 to 923 s each on 16 vCPUs (AMD EPYC, Intel Xeon)."]}